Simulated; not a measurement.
{"formula": "Mo3Fe3N", "space_group": "Fd-3m", "property": "dilute substitutional solute", "of": {"solute": "Sn"}, "method": {"name": "r²SCAN supercell, relaxed in a fixed cell and corrected for its strain", "program": "dft", "known_error": "In pure non-magnetic metals, plain r²SCAN missed 22 measured heats of solution by 0.13 eV on average and up to 0.5, 32 changes of volume by 0.6 Å³ and up to 3.8, with transition metals' the worst, and 18 bindings with a vacancy by 0.07 eV and up to 0.2, and all three heats at saturation were 0.3 to 0.7 eV too high; no compound was checked; no magnet was checked in this functional."}, "notes": ["One atom of Sn took the place of one of Fe or Mo or N in a ferromagnetic supercell of 112 atoms that repeats every 11.2 Å, and the atoms were relaxed in the fixed cell. Each of four unlike sites was calculated.", "An element's sites are numbered in the order in which the structure lists them.", "The remaining notes are on the crystal's structure and ground state.", "r²SCAN can give a metal moments that are too large, or that the real one lacks, and can choose the wrong order.", "r²SCAN puts the magnetic metals Cr, Fe and Co too low in energy beside many of their compounds, so this crystal's energy above the hull may be too high."], "caution": "Some of these results are doubtful; see the notes after them.", "values": {"replaces": "Fe", "site": ["Fe", "16c", 0, 0, 0], "heat_of_solution_from_its_element_eV": 0.37, "chemical_potential_of_the_replaced_atom_for_that_heat_from_its_element_eV": 0.0, "heat_of_solution_at_saturation_eV": 0.37, "change_of_volume_Å3_per_solute_atom": 7.3}, "structure": {"origin_choice": 2, "cell": {"a": 11.154}, "sites": [["Mo", "48f", 0.4318, 0.125, 0.125], ["Fe", "16c", 0, 0, 0], ["Fe", "32e", 0.2069, 0.2069, 0.2069], ["N", "16d", 0.5, 0.5, 0.5]], "relaxed_in": "r²SCAN", "starting_structure": "a calculated one from the Materials Project"}, "ground_state": {"method": "r²SCAN", "program": "dft", "energy_above_hull_meV_per_atom": 26, "magnetic_order": "ferromagnetic"}, "notes_on_the_results": {"notes": ["Its heat of solution on Fe1 is 0.37 eV, counted from grey Sn (space group Fd-3m). By these energies the host lies above a mixture of other phases, and so can't grow in equilibrium. The conditions that those would set stand in for its growth, with a chemical potential, counted from the element at 0 K, of 0.00 eV for Fe. The heat would be 0.71 eV on Fe2, 1.50 eV on Mo and 5.24 eV on N. None of the compounds of Sn that were calculated would form first in that growth, so the heat at saturation is the same. The higher the heat at saturation, the less dissolves. The host lies 26 meV per atom above its competing phases of other formulas, and is taken as level with them for the chemical potentials, which is a convention: setting them by the host and some of those phases could move a heat by many times that much. r²SCAN puts grey tin about 0.1 eV too low beside the metal, which raises a heat that is counted from it.", "With the Sn on Fe1, relaxing moves the nearest atoms: 6 Fe by 0.12 Å outwards; 6 Mo by 0.04 Å outwards. The Sn stays on the site, and as nearest neighbours has 6 Fe at 2.53 Å and 6 Mo at 2.86 Å. By the cell's stress and the host's bulk modulus, each atom of Sn would swell the crystal by 7.3 Å³, or 59% of a mean atom's volume. For the fixed cell's strain, 0.02 eV has been taken off its energy there. The Sn has next to no moment. It changes the crystal's net moment by −3.78 μB.", "On Fe2 the Sn would change the volume by +6.4 Å³, and has 6 Fe at 2.52 to 2.64 Å and 6 Mo at 2.75 to 2.87 Å. On Mo it would change the volume by +5.1 Å³, and has 2 N at 2.44 Å and 6 Fe at 2.66 to 2.75 Å. On N it would change the volume by +16.4 Å³, ends 1.10 Å off the site, and has 6 Mo at 2.48 to 2.85 Å.", "No site between the atoms was calculated. Each cell was relaxed again after the Sn had been pushed 0.3 Å off its place, so that no symmetry could hold it. That lowered the cell's energy by 0.85 eV for the lone Sn on N, and the results above are for that form. A lower form may still have been missed. Zero-point motion and the entropy of vibrations are left out."]}, "run_times": {"this_property": ["Choice of a supercell, 2 runs: 2 s each on 16 vCPUs (AMD EPYC).", "r²SCAN single point, 7 runs (spin-polarised): from 21 s (28 atoms, 432 k-points) to 11 min (112 atoms, 108 k-points) on 16 vCPUs (AMD EPYC), summing to 27 min.", "r²SCAN single point (112 atoms, 108 k-points, spin-polarised): 22 min on 32 vCPUs (Intel Xeon).", "r²SCAN relaxation in a fixed cell, 13 runs (112 atoms, 3×3×3 k-mesh, spin-polarised): from 92 s (4 steps) to 14 min (9 steps) on 16 vCPUs (AMD EPYC), summing to 91 min.", "Together these used 43 vCPU-hours.", "Its runs, timed or not, include those on the perfect crystal, but not any shared ones behind its elements' energies and its competing phases."]}}